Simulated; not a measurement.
{"formula": "Rb2CrF6", "space_group": "Fm-3m", "property": "orbital make-up of the electronic states", "method": {"name": "r²SCAN+U (U = 1 eV on Cr), with Löwdin's projections of the states", "program": "our DFT code", "known_error": "In our tests on eleven compounds of Cr to Ni, VASP's U, which acts on other orbitals than our DFT code's, gave the d states 1 to 9 points more of the valence edge, in one made the lowest empty state another band's, and moved the d states' centre up by up to 0.4 eV and the anion's p down by up to 0.6 in the five where those were compared, while another choice of orbitals often changes a share by 10 to 60% of itself."}, "notes": ["Our DFT code projects the states on free atoms' orbitals, made orthogonal by Löwdin's method, and our own script averages over energy, so counts and shares are approximate.", "A shell's centre is the mean energy of the middle 80% of its filled states, over all its element's atoms, and its marks are the means around their 10% and 90% points. Its count includes its share of the bonds, so a formally empty shell has one too.", "What a shell has below the lowest energy that is counted, as in the 2s bands of N, O and F, is left out, so its count can be short.", "Energies are from the valence-band top, and states are counted down to −12 eV, or −17 for Rb 4p. A shell may have gaps between its marks, so its centre is a mean and needn't be a level. Weight in a distant band can pull a mark far out, and the centre too.", "The U lowers the filled states of the shell that it acts on and raises the empty ones, so these figures depend on its size.", "The shares of the highest filled and the lowest empty state are means over any states that are degenerate with them. Those within 0.3 eV can differ, since a flatter band nearby can outweigh that state.", "The rest of the states lies in shells that aren't named, such as most elements' outer s, or in no orbital, as between the atoms. Most metals' empty p shells aren't projected on, so their neighbours' counts and shares take in part of that weight.", "These states are calculated without spin–orbit coupling, which would split Rb 4p.", "The remaining notes are on the crystal's structure and ground state.", "A real form can lie above another if it is made at high pressure or temperature. DFT can also misrank two forms, as r²SCAN puts rutile above anatase, and hcp Co above bcc.", "In our tests on five chlorides and bromides, the gap in r²SCAN with a U was up to 1.5 eV too narrow. We have tested no fluoride, whose gap may be several eV too narrow.", "r²SCAN+U can choose the wrong magnetic order, or give one to a crystal that really has none."], "caution": "The crystal's structure or ground state is in some doubt; see the notes after the results.", "structure": {"cell": {"a": 8.49}, "sites": [["Rb", "8c", 0.25, 0.25, 0.25], ["Cr", "4a", 0, 0, 0], ["F", "24e", 0.2153, 0, 0]], "relaxed_in": "r²SCAN+U (U = 1 eV on Cr)", "starting_structure": "a calculated one from the Materials Project"}, "values": {"filled_shells": {"Rb 4p": {"electrons_per_atom": 6.0, "centre_eV": -7.91, "lower_mark_eV": -8.1, "upper_mark_eV": -7.6}, "Cr 3d": {"electrons_per_atom": 3.7, "centre_eV": -3.25, "lower_mark_eV": -4.8, "upper_mark_eV": 0.0}, "F 2p": {"electrons_per_atom": 5.6, "centre_eV": -2.87, "lower_mark_eV": -4.5, "upper_mark_eV": -1.8}}, "shares_within_0.3_eV_of_the_valence_band_top_percent": {"Cr 3d": 55, "F 2p": 40, "the rest": 5}, "shares_within_0.3_eV_of_the_conduction_band_bottom_percent": {"Cr 3d": 70, "F 2p": 25, "the rest": 5}, "shares_of_the_highest_filled_state_percent": {"Cr 3d": 55, "F 2p": 41, "the rest": 3}, "shares_of_the_lowest_empty_state_percent": {"Cr 3d": 71, "F 2p": 24, "the rest": 6}, "other_spins_edge_below_the_valence_band_top_eV": 1.6, "other_spins_edge_above_the_conduction_band_bottom_eV": 1.47, "top_and_bottom_have_opposite_spins": false}, "ground_state": {"method": "r²SCAN+U", "program": "our DFT code", "energy_above_hull_meV_per_atom": 8, "magnetic_order": "ferromagnetic", "kind_of_order_is_decided_in_this_method": false}, "notes_on_the_results": {"notes": ["The highest energy at which Rb 4p holds most of the states is −7.70 eV, and the next band begins 2.75 eV above that.", "The remaining notes are on the crystal's structure and ground state.", "The crystal lies 8 meV per atom above another structure of this formula, one from OQMD in space group P-3m1.", "The magnetic order is undecided, since the lowest states are too close to rank with confidence.", "The electrons with a U may settle in several states, and this is the lowest that a search found in this cell."]}, "run_times": {"this_property": ["Our DFT code, r²SCAN+U single point with density of states (9 atoms, 5×5×5 k-mesh, 12×12×12 k-mesh for the density of states, spin-polarised): 17 s on 16 vCPUs (AMD EPYC)."]}}